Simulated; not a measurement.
{"series": "Responses to fields and strains: GaN with 4 X on cation sites, in a cell of 48 formula units, as a film at -1% strain", "what_changes": "the element X", "about": "These values are gathered from the members' own records, and the series may have further members that aren't given here. A pair of members is compared in the methods that have both. The methods disagree on it if two put it in opposite orders, each by more than any stated margin, and it's otherwise too close to tell if one is within that margin. Signs are counted likewise. A percentage is null where the mean size is within the margin. Agreement between methods doesn't show that they're right.", "quantities": [{"quantity": "the wurtzite phase's static permittivity along c", "methods_and_checks": ["DFT, for one domain at 0 K, from structures that the learned potential PET-MAD proposed. Each functional has its own relaxations. Against measurements, the static permittivity of stress-free cells in r²SCAN+rVV10 had errors of +0 to +1% (2 values) in GaN."], "members": [{"member": "Sc", "r²SCAN+rVV10": 10.88, "r²SCAN": 10.98, "PBEsol": 11.52, "LDA": 11.07}, {"member": "B", "r²SCAN+rVV10": 10.89, "r²SCAN": 11.03, "PBEsol": 11.36, "LDA": 10.85}, {"member": "Y", "r²SCAN+rVV10": 11.34, "r²SCAN": 11.44, "PBEsol": 11.99, "LDA": 11.52}, {"member": "Gd", "r²SCAN+rVV10": 11.4, "r²SCAN": 11.5, "PBEsol": 12.05, "LDA": 11.58}, {"member": "La", "r²SCAN+rVV10": 12.3, "r²SCAN": 12.42, "PBEsol": 13.07, "LDA": 12.58}, {"member": "Lu", "r²SCAN+rVV10": 10.89, "r²SCAN": 10.99, "PBEsol": 11.52, "LDA": 11.05}, {"member": "In", "r²SCAN+rVV10": 10.74, "r²SCAN": 10.84, "PBEsol": 11.42, "LDA": 10.91}], "agreement": {"margin": 0.05, "all methods": {"on_each_member's_sign": {"agree": 7, "disagree": 0}, "on_each_pair's_order": {"agree": 17, "disagree": 1, "too_close_to_tell": 3}}, "r²SCAN against r²SCAN+rVV10": {"on_each_member's_sign": {"agree": 7, "disagree": 0}, "on_each_pair's_order": {"agree": 18, "disagree": 0, "too_close_to_tell": 3}, "mean_difference": 0.109, "mean_absolute_difference_as_percent_of_the_mean_size": 1.0, "mean_absolute_difference_in_changes_between_members_as_percent_of_their_mean_size": 2.6}, "PBEsol against r²SCAN+rVV10": {"on_each_member's_sign": {"agree": 7, "disagree": 0}, "on_each_pair's_order": {"agree": 17, "disagree": 1, "too_close_to_tell": 3}, "mean_difference": 0.641, "mean_absolute_difference_as_percent_of_the_mean_size": 5.7, "mean_absolute_difference_in_changes_between_members_as_percent_of_their_mean_size": 16.4}, "LDA against r²SCAN+rVV10": {"on_each_member's_sign": {"agree": 7, "disagree": 0}, "on_each_pair's_order": {"agree": 17, "disagree": 1, "too_close_to_tell": 3}, "mean_difference": 0.16, "mean_absolute_difference_as_percent_of_the_mean_size": 1.5, "mean_absolute_difference_in_changes_between_members_as_percent_of_their_mean_size": 16.7}}}, {"quantity": "the wurtzite phase's e33, in C/m²", "methods_and_checks": ["DFT, for one domain at 0 K, from structures that the learned potential PET-MAD proposed. Each functional has its own relaxations. This quantity wasn't checked against measurements in GaN."], "members": [{"member": "Sc", "r²SCAN+rVV10": 0.82, "r²SCAN": 0.76, "PBEsol": 0.78, "LDA": 0.85}, {"member": "B", "r²SCAN+rVV10": 0.43, "r²SCAN": 0.33, "PBEsol": 0.47, "LDA": 0.55}, {"member": "Y", "r²SCAN+rVV10": 0.96, "r²SCAN": 0.9, "PBEsol": 0.92, "LDA": 1.0}, {"member": "Gd", "r²SCAN+rVV10": 0.88, "r²SCAN": 0.81, "PBEsol": 0.85, "LDA": 0.92}, {"member": "La", "r²SCAN+rVV10": 0.79, "r²SCAN": 0.73, "PBEsol": 0.79, "LDA": 0.86}, {"member": "Lu", "r²SCAN+rVV10": 0.85, "r²SCAN": 0.79, "PBEsol": 0.8, "LDA": 0.86}, {"member": "In", "r²SCAN+rVV10": 0.73, "r²SCAN": 0.67, "PBEsol": 0.68, "LDA": 0.75}], "agreement": {"margin": 0.015, "all methods": {"on_each_member's_sign": {"agree": 7, "disagree": 0}, "on_each_pair's_order": {"agree": 18, "disagree": 0, "too_close_to_tell": 3}}, "r²SCAN against r²SCAN+rVV10": {"on_each_member's_sign": {"agree": 7, "disagree": 0}, "on_each_pair's_order": {"agree": 21, "disagree": 0}, "mean_difference": -0.0671, "mean_absolute_difference_as_percent_of_the_mean_size": 8.6, "mean_absolute_difference_in_changes_between_members_as_percent_of_their_mean_size": 7.2}, "PBEsol against r²SCAN+rVV10": {"on_each_member's_sign": {"agree": 7, "disagree": 0}, "on_each_pair's_order": {"agree": 19, "disagree": 0, "too_close_to_tell": 2}, "mean_difference": -0.0243, "mean_absolute_difference_as_percent_of_the_mean_size": 4.6, "mean_absolute_difference_in_changes_between_members_as_percent_of_their_mean_size": 19.5}, "LDA against r²SCAN+rVV10": {"on_each_member's_sign": {"agree": 7, "disagree": 0}, "on_each_pair's_order": {"agree": 18, "disagree": 0, "too_close_to_tell": 3}, "mean_difference": 0.0471, "mean_absolute_difference_as_percent_of_the_mean_size": 6.0, "mean_absolute_difference_in_changes_between_members_as_percent_of_their_mean_size": 22.6}}}, {"quantity": "the wurtzite phase's d33 with its plane clamped, in pm/V", "methods_and_checks": ["DFT, for one domain at 0 K, from structures that the learned potential PET-MAD proposed. Each functional has its own relaxations. This quantity wasn't checked against measurements in GaN."], "members": [{"member": "Sc", "r²SCAN+rVV10": 2.19, "r²SCAN": 2.04, "PBEsol": 2.18, "LDA": 2.23}, {"member": "B", "r²SCAN+rVV10": 0.98, "r²SCAN": 0.78, "PBEsol": 1.13, "LDA": 1.23}, {"member": "Y", "r²SCAN+rVV10": 2.74, "r²SCAN": 2.59, "PBEsol": 2.79, "LDA": 2.83}, {"member": "Gd", "r²SCAN+rVV10": 2.49, "r²SCAN": 2.33, "PBEsol": 2.55, "LDA": 2.59}, {"member": "La", "r²SCAN+rVV10": 2.26, "r²SCAN": 2.11, "PBEsol": 2.41, "LDA": 2.45}, {"member": "Lu", "r²SCAN+rVV10": 2.35, "r²SCAN": 2.19, "PBEsol": 2.32, "LDA": 2.34}, {"member": "In", "r²SCAN+rVV10": 1.82, "r²SCAN": 1.68, "PBEsol": 1.79, "LDA": 1.83}], "agreement": {"margin": 0.05, "all methods": {"on_each_member's_sign": {"agree": 7, "disagree": 0}, "on_each_pair's_order": {"agree": 20, "disagree": 1}}, "r²SCAN against r²SCAN+rVV10": {"on_each_member's_sign": {"agree": 7, "disagree": 0}, "on_each_pair's_order": {"agree": 21, "disagree": 0}, "mean_difference": -0.159, "mean_absolute_difference_as_percent_of_the_mean_size": 7.5, "mean_absolute_difference_in_changes_between_members_as_percent_of_their_mean_size": 3.1}, "PBEsol against r²SCAN+rVV10": {"on_each_member's_sign": {"agree": 7, "disagree": 0}, "on_each_pair's_order": {"agree": 20, "disagree": 1}, "mean_difference": 0.0486, "mean_absolute_difference_as_percent_of_the_mean_size": 3.2, "mean_absolute_difference_in_changes_between_members_as_percent_of_their_mean_size": 14.3}, "LDA against r²SCAN+rVV10": {"on_each_member's_sign": {"agree": 7, "disagree": 0}, "on_each_pair's_order": {"agree": 20, "disagree": 1}, "mean_difference": 0.0957, "mean_absolute_difference_as_percent_of_the_mean_size": 4.7, "mean_absolute_difference_in_changes_between_members_as_percent_of_their_mean_size": 17.7}}}, {"quantity": "the wurtzite phase's thickness coupling kt², in %", "methods_and_checks": ["DFT, for one domain at 0 K, from structures that the learned potential PET-MAD proposed. Each functional has its own relaxations. This quantity wasn't checked against measurements in GaN."], "members": [{"member": "Sc", "r²SCAN+rVV10": 1.8, "r²SCAN": 1.6, "PBEsol": 1.6, "LDA": 1.9}, {"member": "B", "r²SCAN+rVV10": 0.4, "r²SCAN": 0.3, "PBEsol": 0.5, "LDA": 0.7}, {"member": "Y", "r²SCAN+rVV10": 2.6, "r²SCAN": 2.2, "PBEsol": 2.4, "LDA": 2.7}, {"member": "Gd", "r²SCAN+rVV10": 2.1, "r²SCAN": 1.8, "PBEsol": 2.0, "LDA": 2.3}, {"member": "La", "r²SCAN+rVV10": 1.6, "r²SCAN": 1.4, "PBEsol": 1.6, "LDA": 1.9}, {"member": "Lu", "r²SCAN+rVV10": 2.0, "r²SCAN": 1.7, "PBEsol": 1.8, "LDA": 2.0}, {"member": "In", "r²SCAN+rVV10": 1.4, "r²SCAN": 1.2, "PBEsol": 1.2, "LDA": 1.4}], "agreement": {"margin": 0.15, "all methods": {"on_each_member's_sign": {"agree": 7, "disagree": 0}, "on_each_pair's_order": {"agree": 17, "disagree": 0, "too_close_to_tell": 4}}, "r²SCAN against r²SCAN+rVV10": {"on_each_member's_sign": {"agree": 7, "disagree": 0}, "on_each_pair's_order": {"agree": 19, "disagree": 0, "too_close_to_tell": 2}, "mean_difference": -0.243, "mean_absolute_difference_as_percent_of_the_mean_size": 14.3, "mean_absolute_difference_in_changes_between_members_as_percent_of_their_mean_size": 14.3}, "PBEsol against r²SCAN+rVV10": {"on_each_member's_sign": {"agree": 7, "disagree": 0}, "on_each_pair's_order": {"agree": 19, "disagree": 0, "too_close_to_tell": 2}, "mean_difference": -0.114, "mean_absolute_difference_as_percent_of_the_mean_size": 8.4, "mean_absolute_difference_in_changes_between_members_as_percent_of_their_mean_size": 16.7}, "LDA against r²SCAN+rVV10": {"on_each_member's_sign": {"agree": 7, "disagree": 0}, "on_each_pair's_order": {"agree": 17, "disagree": 0, "too_close_to_tell": 4}, "mean_difference": 0.143, "mean_absolute_difference_as_percent_of_the_mean_size": 8.4, "mean_absolute_difference_in_changes_between_members_as_percent_of_their_mean_size": 19.0}}}, {"quantity": "the wurtzite phase's C33, in GPa", "methods_and_checks": ["DFT, for one domain at 0 K, from structures that the learned potential PET-MAD proposed. Each functional has its own relaxations. Against measurements, the stiffness of stress-free cells in r²SCAN+rVV10 had errors of −2 to +5% (5 values) in GaN."], "members": [{"member": "Sc", "r²SCAN+rVV10": 376.0, "r²SCAN": 372.0, "PBEsol": 356.0, "LDA": 380.0}, {"member": "B", "r²SCAN+rVV10": 434.0, "r²SCAN": 426.0, "PBEsol": 415.0, "LDA": 446.0}, {"member": "Y", "r²SCAN+rVV10": 350.0, "r²SCAN": 347.0, "PBEsol": 331.0, "LDA": 353.0}, {"member": "Gd", "r²SCAN+rVV10": 353.0, "r²SCAN": 349.0, "PBEsol": 332.0, "LDA": 355.0}, {"member": "La", "r²SCAN+rVV10": 351.0, "r²SCAN": 346.0, "PBEsol": 329.0, "LDA": 353.0}, {"member": "Lu", "r²SCAN+rVV10": 363.0, "r²SCAN": 359.0, "PBEsol": 344.0, "LDA": 367.0}, {"member": "In", "r²SCAN+rVV10": 403.0, "r²SCAN": 398.0, "PBEsol": 382.0, "LDA": 409.0}], "agreement": {"margin": 1.5, "all methods": {"on_each_member's_sign": {"agree": 7, "disagree": 0}, "on_each_pair's_order": {"agree": 19, "disagree": 0, "too_close_to_tell": 2}}, "r²SCAN against r²SCAN+rVV10": {"on_each_member's_sign": {"agree": 7, "disagree": 0}, "on_each_pair's_order": {"agree": 20, "disagree": 0, "too_close_to_tell": 1}, "mean_difference": -4.71, "mean_absolute_difference_as_percent_of_the_mean_size": 1.3, "mean_absolute_difference_in_changes_between_members_as_percent_of_their_mean_size": 4.7}, "PBEsol against r²SCAN+rVV10": {"on_each_member's_sign": {"agree": 7, "disagree": 0}, "on_each_pair's_order": {"agree": 19, "disagree": 0, "too_close_to_tell": 2}, "mean_difference": -20.1, "mean_absolute_difference_as_percent_of_the_mean_size": 5.4, "mean_absolute_difference_in_changes_between_members_as_percent_of_their_mean_size": 4.0}, "LDA against r²SCAN+rVV10": {"on_each_member's_sign": {"agree": 7, "disagree": 0}, "on_each_pair's_order": {"agree": 20, "disagree": 0, "too_close_to_tell": 1}, "mean_difference": 4.71, "mean_absolute_difference_as_percent_of_the_mean_size": 1.3, "mean_absolute_difference_in_changes_between_members_as_percent_of_their_mean_size": 10.3}}}]}